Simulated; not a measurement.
{"formula": "Ba4Ti11O26", "space_group": "P1", "property": "Pockels effect", "method": {"name": "r²SCAN perturbation theory for χ⁽²⁾, the Raman tensors, the Born charges and the vibrations at Γ, in a clamped cell at 0 K and at low optical frequency", "program": "The DFT code, with our own scripts for combining those by Veithen, Gonze and Ghosez's formula", "known_error": "In our tests on ten bulk crystals with gaps over 1.5 eV in r²SCAN, a main entry was typically 16% from the measured one and 0.6 to 1.3 times it, but three or four times off against films of AlN and GaN, and other entries were rougher."}, "notes": ["r is in Voigt's notation, with x along a and y in the plane of a and b. Symmetry gives the entries that aren't listed, and all change sign in the inverted crystal.", "Each largest value is over all polarisations of the light and directions of the field. The field's sense, which isn't given, is the one that makes r positive, and its parts' signs follow that.", "A field E changes the refractive index n by −n³rE/2.", "The electrons' and the ions' parts are given for the six largest entries only.", "The remaining notes are on the crystal's structure and ground state.", "In a wide-gap oxide of Ti, V, Nb, Ta, Mo or W, the gap in r²SCAN is typically 0 to 15% below the measured edge of absorption, by our tests."], "caution": "The crystal's structure or ground state is in some doubt; see the notes after the results.", "structure": {"cell": {"a": 7.789, "b": 7.837, "c": 9.935, "alpha": 76.2, "beta": 66.98, "gamma": 75.75}, "sites": [["Ba", "1a", 0, 0, 0], ["Ba", "1a", 0.209, 0.2, 0.4702], ["Ba", "1a", 0.4931, 0.9852, 0.9962], ["Ba", "1a", 0.7141, 0.2058, 0.4574], ["Ti", "1a", 0.1048, 0.3516, 0.1377], ["Ti", "1a", 0.1154, 0.8699, 0.3196], ["Ti", "1a", 0.236, 0.4556, 0.8053], ["Ti", "1a", 0.3656, 0.5852, 0.4659], ["Ti", "1a", 0.4566, 0.7777, 0.6848], ["Ti", "1a", 0.5772, 0.3563, 0.1315], ["Ti", "1a", 0.6135, 0.8746, 0.3278], ["Ti", "1a", 0.7197, 0.4558, 0.8031], ["Ti", "1a", 0.8381, 0.6148, 0.0128], ["Ti", "1a", 0.8631, 0.5858, 0.4669], ["Ti", "1a", 0.9629, 0.7726, 0.6771], ["O", "1a", 0.0705, 0.118, 0.2489], ["O", "1a", 0.0956, 0.5737, 0.9952], ["O", "1a", 0.0962, 0.6366, 0.4788], ["O", "1a", 0.2167, 0.2549, 0.9437], ["O", "1a", 0.2154, 0.8061, 0.1505], ["O", "1a", 0.2335, 0.7109, 0.6659], ["O", "1a", 0.3345, 0.379, 0.6189], ["O", "1a", 0.3398, 0.3243, 0.1497], ["O", "1a", 0.3536, 0.9089, 0.8194], ["O", "1a", 0.3615, 0.8374, 0.3512], ["O", "1a", 0.4626, 0.4457, 0.3235], ["O", "1a", 0.4698, 0.5142, 0.791], ["O", "1a", 0.4959, 0.9585, 0.5196], ["O", "1a", 0.6033, 0.6197, 0.4702], ["O", "1a", 0.6213, 0.1037, 0.2331], ["O", "1a", 0.6118, 0.5734, 0.9952], ["O", "1a", 0.7019, 0.2539, 0.9406], ["O", "1a", 0.7284, 0.7682, 0.1495], ["O", "1a", 0.7326, 0.7105, 0.6682], ["O", "1a", 0.8315, 0.3802, 0.1324], ["O", "1a", 0.8446, 0.3773, 0.6195], ["O", "1a", 0.8567, 0.8306, 0.3556], ["O", "1a", 0.8571, 0.8419, 0.8579], ["O", "1a", 0.9627, 0.5092, 0.8092], ["O", "1a", 0.9794, 0.4521, 0.3226], ["O", "1a", 0.9763, 0.9721, 0.5468]], "relaxed_in": "r²SCAN", "starting_structure": "a calculated one from the Materials Project"}, "values": {"largest_r_pm_per_V": 11.3, "largest_n3r_pm_per_V": 117, "largest_n3r_over_the_permittivity_along_the_field_pm_per_V": 2.34, "of_the_largest_r": {"light_polarised": "at θ = 87° from z and φ = 133° from x", "field": "at θ = 66° from z and φ = −174° from x", "electrons_part_pm_per_V": 0.28, "ions_part_pm_per_V": 11.1, "clamped_permittivity_along_the_field": 51.6, "vibrations_that_give_most": [{"frequency_cm-1": 192, "part_pm_per_V": 2.5, "kinetic_energy": "54% on O and 43% on Ti"}, {"frequency_cm-1": 124, "part_pm_per_V": 2.23, "kinetic_energy": "43% on Ti, 36% on Ba and 22% on O"}]}, "of_the_largest_n3r_over_the_permittivity": {"light_polarised": "at θ = 81° from z and φ = 139° from x", "field": "at θ = 69° from z and φ = 149° from x", "refractive_index": 2.185, "r_pm_per_V": 9.38, "electrons_part_pm_per_V": 0.26, "ions_part_pm_per_V": 9.12, "clamped_permittivity_along_the_field": 41.8, "vibrations_that_give_most": [{"frequency_cm-1": 124, "part_pm_per_V": 2.03, "kinetic_energy": "43% on Ti, 36% on Ba and 22% on O"}, {"frequency_cm-1": 192, "part_pm_per_V": 1.9, "kinetic_energy": "54% on O and 43% on Ti"}]}, "r_pm_per_V": {"r61": -6.57, "r23": -5.77, "r33": -4.43, "r13": -3.92, "r11": 3.79, "r21": 3.66, "r31": 2.5, "r22": 1.81, "r32": 1.6, "r42": -1.5, "r53": 0.88, "r51": -0.65, "r12": 0.59, "r41": -0.41, "r63": -0.29, "r43": -0.2, "r52": 0.17, "r62": 0.04}, "electrons_parts_pm_per_V": {"r61": -0.12, "r23": -0.25, "r33": -0.24, "r13": -0.2, "r11": 0.1, "r21": 0.05}, "ions_parts_pm_per_V": {"r61": -6.45, "r23": -5.52, "r33": -4.19, "r13": -3.73, "r11": 3.69, "r21": 3.6}, "refractive_indices_for_light_polarised": {"at θ = 81° from z and φ = 90° from x": 2.125, "at θ = 80° from z and φ = −2° from x": 2.233, "at θ = 14° from z and φ = −136° from x": 2.274}}, "ground_state": {"method": "r²SCAN", "program": "dft", "energy_above_hull_meV_per_atom": 23, "magnetic_order": "none"}, "notes_on_the_results": {"notes": ["The electrons' response keeps r²SCAN's own gap, which is about 3.0 eV on its k-mesh, though a mesh can miss the band edges. The cell is clamped, as above its acoustic resonances, so the part that a piezoelectric strain adds is left out.", "The product n³r is largest for about the same light and field as r.", "The remaining notes are on the crystal's structure and ground state.", "Learned potentials relaxed some other structures of this formula and put them higher, and DFT didn't calculate them, so one may still be lower."]}, "run_times": {"this_property": ["r²SCAN DFPT Raman tensors and χ⁽²⁾ with their ground state (41 atoms, 2×2×2 k-mesh, 48-point k-mesh for the density and further k-points of its own for the field's response): 9.1 min on 16 vCPUs (Intel Xeon).", "r²SCAN DFPT Γ-point phonons, permittivity and Born charges with their ground state (41 atoms, 18 k-points, further k-points of its own for the field's response): 5.0 min on 16 vCPUs (AMD EPYC).", "Together these used 3.8 vCPU-hours."]}}